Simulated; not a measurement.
{"formula": "MgFe3B2", "space_group": "P6_422", "property": "relaxed structure and formation energy", "method": {"name": "r²SCAN", "program": "dft", "known_error": "On magnetic metals in our tests, it missed measured formation enthalpies by 0.08 eV per atom and volumes by 2% on average. Its competing phases and elements may have used any of our builds. Put on one zero, their energies agreed within 0.13 meV per atom in nine of ten, but about one magnetic run in fifty ended in another state."}, "notes": ["A learned potential took the relaxation's first steps, and DFT finished it. No distortion of lower symmetry was looked for, except any that an order of spins or orbitals brings, so the crystal may be unstable against one.", "The hull is built from a list of measured and predicted phases of these elements, in the same method. Most of those were relaxed by a learned potential and then loosely by DFT, which in a few left the potential's cell as it was.", "In our tests the cohesive energies of 22 transition metals missed by 0.4 eV per atom on average, and a compound carries its elements' errors in proportion.", "The states at the Fermi level are averaged over about 0.1 eV.", "A label such as Fe1 counts that element's sites, in the structure's order.", "The formation energy is relative to hcp Mg, ferromagnetic bcc Fe and α-rhombohedral B.", "Our list of phases has no other structure of this formula, so none was compared.", "r²SCAN puts the magnetic metals Cr, Fe and Co too low in energy beside many of their compounds, so one that has been made can seem unstable, most of all where that element is among its competing phases. In our tests, the formation energies of CoSb, Co₂P, Zr₂Co, HfCo₂, FeGe, FeSi and Cr₃Si lay about 0.1 to 0.2 eV per atom above measured ones, but those of Pt's alloys with Cr or Fe (CrPt₃, FePt, FePt₃ and Fe₃Pt) lay about as far below.", "r²SCAN can give a metal moments that are too large, or that the real one lacks, and can choose the wrong order."], "structure": {"cell": {"a": 4.934, "c": 8.881}, "sites": [["Mg", "3a", 0, 0, 0], ["Fe", "3d", 0.5, 0, 0.5], ["Fe", "6f", 0.5, 0, 0.2104], ["B", "6i", 0.395, 0.79, 0]], "relaxed_in": "r²SCAN", "before_relaxation": {"source": "a guess, made by putting other elements into another crystal's structure, and relaxing or resizing it with learned potentials", "space_group": "P6_422", "cell": {"a": 4.912, "c": 8.819}, "sites": [["Mg", "3a", 0, 0, 0], ["Fe", "3d", 0.5, 0, 0.5], ["Fe", "6f", 0.5, 0, 0.2109], ["B", "6i", 0.3962, 0.7924, 0]]}}, "values": {"formation_energy_eV_per_atom": -0.149, "energy_above_hull_meV_per_atom": 63, "cohesive_energy_eV_per_atom": 4.83, "band_gap_eV": 0.0, "states_at_fermi_level_per_eV_per_atom": 0.39, "unenhanced_sommerfeld_coefficient_mJ_per_K2_per_mol_of_atoms": 0.91, "density_g_per_cm3": 5.68, "volume_Å3_per_atom": 10.4, "magnetic_order": "ferromagnetic", "kind_of_order_is_decided_in_this_method": true, "net_moment_μB_per_formula_unit": 5.97, "dimensions_of_bonding": 3, "is_polar": false, "nearest_neighbours_Å": {"B–B": 1.79, "Fe–B": 2.06, "Mg–B": 2.63}, "neighbours": {"Mg": "4 B at 2.63 Å, 12 Fe (4 at 2.70, 4 at 2.88 and 4 at 3.09 Å) and 2 Mg at 2.96 Å", "Fe1": "4 B at 2.29 Å, 6 Fe (4 at 2.50 and 2 at 2.57 Å) and 4 Mg at 2.88 Å", "Fe2": "4 B (2 at 2.06 and 2 at 2.07 Å), 5 Fe (2 at 2.50, 1 at 2.57 and 2 at 2.59 Å) and 4 Mg (2 at 2.70 and 2 at 3.09 Å)", "B": "1 B at 1.79 Å, 6 Fe (2 at 2.06, 2 at 2.07 and 2 at 2.29 Å) and 2 Mg at 2.63 Å"}, "lowest_mixture_of_other_formulas": [{"formula": "Fe3B2", "space_group": "P4/mbm", "share_of_atoms": 0.833, "formation_energy_eV_per_atom": -0.254, "structure_is_from": "OQMD"}, {"formula": "Mg", "share_of_atoms": 0.167}], "energy_above_that_mixture_meV_per_atom": 63}, "notes_on_the_results": {"notes": ["The relaxed crystal is itself among the listed phases, one built by analogy with a form of MgNi₃B₂."]}, "run_times": {"relaxation_and_ground_state": ["The learned potential PET-OMat, first guess at the structure, which DFT may not use (18 atoms): 16 s on 4 vCPUs (Intel Xeon).", "r²SCAN single point, 7 runs (18 atoms): from 17 s (196 k-points, light settings) to 70 s (196 k-points, spin-polarised, light settings) on 4 vCPUs (Intel Xeon), summing to 4.1 min.", "r²SCAN single point, 15 runs (spin-polarised): from 11 s (18 atoms, 196 k-points, light settings) to 3.2 min (72 atoms, 200 k-points) on 16 vCPUs (Intel Xeon), summing to 11 min.", "r²SCAN relaxation, 4 runs (spin-polarised): from 23 s (18 atoms, 320 k-points, 6 steps) to 2.5 min (36 atoms, 108 k-points, 7 steps) on 16 vCPUs (Intel Xeon), summing to 6.0 min.", "r²SCAN single point with band energies (18 atoms, 600 k-points, bands at 125 k-points, spin-polarised): 46 s on 16 vCPUs (Intel Xeon).", "Together these used 5.2 vCPU-hours."]}}